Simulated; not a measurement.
{"formula": "K2Ag2NpSe4", "space_group": "C2/m", "property": "magnetic ordering temperature, exchange couplings and magnons", "method": {"name": "r²SCAN linear response, with a classical Monte Carlo", "program": "The DFT code and UppASD 6.0.2", "known_error": "Our tests had too few crystals with such spins to give its error."}, "notes": ["These values belong to the calculated collinear order, which may well not be the real one, and another order would have others.", "The spins are turned slightly, with all the electrons free to relax, and the energy is mapped on E = −Σ J e·e over pairs of unit vectors, so a positive J favours parallel spins.", "The response is on a k-mesh of 64 points, with 192 empty bands and a smearing of 0.05 eV.", "The Curie–Weiss temperature is much rougher than an ordering temperature, and can have the wrong sign where couplings compete.", "With the same couplings, quantum spins S would have mean-field and Curie–Weiss temperatures (S + 1)/S times as large as these classical ones.", "The remaining notes are on the crystal's structure and ground state.", "A partly filled 5f shell has several states in r²SCAN, and a calculation can end in one that is up to 0.1 eV per atom above the lowest, with another gap and another ranking of the magnetic orders.", "The ground state's moments on neptunium are the spins alone, without the orbital moments that spin–orbit coupling brings. The real moments on neptunium, and their order, may be quite different, or they may vanish.", "r²SCAN puts the filled 5f levels of neptunium too high and the empty ones too low, so the real gap may be much wider than r²SCAN's.", "r²SCAN+rVV10 can choose the wrong magnetic order, or give one to a crystal that really has none."], "caution": "Some of these results are doubtful; see the notes after them.", "values": {"neel_temperature_K": null}, "structure": {"cell": {"a": 15.285, "b": 4.207, "c": 7.876, "beta": 110.7}, "sites": [["K", "4i", 0.1345, 0, 0.5718], ["Ag", "4i", 0.3174, 0, 0.016], ["Np", "2a", 0, 0, 0], ["Se", "4i", 0.195, 0, 0.2036], ["Se", "4i", 0.4905, 0, 0.2436]], "relaxed_in": "r²SCAN+rVV10", "starting_structure": "a calculated one from the Alexandria database"}, "ground_state": {"method": "r²SCAN+rVV10", "program": "dft", "energy_above_hull_meV_per_atom": 0, "magnetic_order": "antiferromagnetic"}, "notes_on_the_results": {"notes": ["Because of the f moments of Np, none of the figures below is given as a value.", "In this calculation it is an insulator. Its spins are Np 3.01 μB, with what they induce around them. Spin–orbit coupling is left out, and the functional describes the f moments of Np badly, so what follows may be far from the truth.", "The chief couplings in meV, each with the first atom's number of such neighbours and how their spins lie: Np–Np +0.36 (2 at 4.21 Å, opposed), −0.30 (2 at 7.88 Å, opposed), −0.12 (4 at 7.93 Å, half opposed), −0.65 (2 at 8.41 Å, parallel), +0.04 (4 at 8.93 Å, parallel), −0.04 (4 at 9.07 Å, half opposed).", "All of one atom's couplings add up to: Np −1.15 meV. In such a sum each counts as positive where it favours this order. The model fades them out between 7 and 14 Å, and each sum is of the faded ones, though the chief couplings are given whole. Pairs that the crystal's symmetry relates have different couplings in this order, which no Heisenberg model on a rigid lattice would give. The couplings are therefore averaged, and then add up to: Np −1.18 meV. In the model, parallel spins lie 0.14 meV per spin above this order, with the structure held.", "Cooled in UppASD, the model ends in a spiral or canted state, 1.6 meV per spin below this order. In that state the Np–Np pairs at 4.21 Å that are opposed in this order have a mean cosine of +0.14, and the Np–Np pairs at 8.41 Å that are parallel in this order have a mean cosine of −0.96. That is for the averaged couplings. With those that were calculated, a small turn lowers this order's energy markedly, so a canted state or another order may lie lower.", "In a classical Monte Carlo (UppASD) the cooled state orders at 5.0 K, against 7.8 K in mean field. That state isn't the collinear order that was calculated. Couplings from small turns may not hold so far from the calculated order, so they suggest only that turning some spins would lower it. The Curie–Weiss temperature is −5.7 K for these classical spins.", "In our tests this response put near neighbours' couplings up to about 4 meV too far in favour of the order that it started from. With couplings as weak as these, that can decide whether the order is stable, and raise its temperature and its magnons' energies and speeds."]}, "run_times": {"this_property": ["r²SCAN single point (18 atoms, 36 k-points, spin-polarised, light settings): 27 s on 16 vCPUs (AMD EPYC).", "r²SCAN single point with exchange couplings (18 atoms, 64 k-points, spin-polarised): 20 min on 32 vCPUs (Intel Xeon).", "UppASD, classical Heisenberg Monte Carlo temperature scan with the model's ground state (2 spins and 44 couplings per cell, supercells of some thousands of spins): 66 s on 16 vCPUs (AMD EPYC).", "Together these used 11 vCPU-hours."]}}